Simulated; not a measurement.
{"formula": "CePdBi", "space_group": "F-43m", "property": "altermagnetism and spin splitting", "method": {"name": "r²SCAN+rVV10", "program": "dft", "known_error": "Its classing of a given order agreed with a second analysis for all 137 antiferromagnets in our tests, so it is as sure as the calculated order and structure."}, "notes": ["These values belong to the calculated collinear order, which may well not be the real one, and another order would have others.", "In the calculated order, spins are opposed in half of the Ce–Ce pairs at 4.83 Å. The real crystal's pattern can be another.", "The values leave out spin–orbit coupling.", "The remaining notes are on the crystal's structure and ground state.", "r²SCAN leaves the 4f electron of trivalent Ce at the Fermi level, which can make an insulator a metal. A partly filled 4f shell has several states in r²SCAN, and a calculation can end in one that is up to 0.1 eV per atom above the lowest.", "In our tests on intermetallic compounds and pnictides of trivalent Ce, HSE06 narrowed the gap in over a third, and widened it in most others. So the gap in r²SCAN+rVV10 can be too wide as well as too narrow.", "With spin–orbit coupling a gap in r²SCAN+rVV10 is usually too narrow, so it needn't be nearer the real one than the gap without.", "r²SCAN+rVV10 can choose the wrong magnetic order, or give one to a crystal that really has none."], "caution": "The crystal's structure or ground state is in some doubt; see the notes after the results.", "structure": {"cell": {"a": 6.827}, "sites": [["Ce", "4a", 0, 0, 0], ["Pd", "4c", 0.25, 0.25, 0.25], ["Bi", "4b", 0.5, 0.5, 0.5]], "relaxed_in": "r²SCAN+rVV10", "starting_structure": "a calculated one from the Materials Project"}, "values": {"is_altermagnet": false, "largest_spin_moment_within_a_sphere_μB": 0.98}, "ground_state": {"method": "r²SCAN+rVV10", "program": "dft", "energy_above_hull_meV_per_atom": 0, "magnetic_order": "antiferromagnetic", "kind_of_order_is_decided_in_this_method": false}, "notes_on_the_results": {"notes": ["It isn't an altermagnet, since a translation takes one spin's atoms to the other's, which makes the two spins' bands the same at every k-point. None of the orders that were searched is one.", "The remaining notes are on the crystal's structure and ground state.", "The magnetic order is undecided, since the lowest states are too close to rank with confidence.", "The gap depends on the order: in r²SCAN+rVV10 and on the same k-points, another state, with a net moment of 1.0 μB per formula unit, has a gap that is 0.14 eV narrower."]}}